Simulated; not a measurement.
{"formula": "CsK3Zn4Cl12", "space_group": "R32", "property": "orbital make-up of the electronic states", "method": {"name": "r²SCAN+rVV10, with Löwdin's projections of the states", "program": "our DFT code", "known_error": "In our tests on 61 crystals, our DFT code and VASP agreed within 0.05 eV on a centre and 1 point on a share nine times in ten, but another choice of orbitals often changes a share by 10 to 60% of itself, and typically moves a centre by 0.1 eV, or by 0.3 for an early metal's d and 0.7 for a metal's p."}, "notes": ["Our DFT code projects the states on free atoms' orbitals, made orthogonal by Löwdin's method, and our own script averages over energy, so counts and shares are approximate.", "A shell's centre is the mean energy of the middle 80% of its filled states, over all its element's atoms, and its marks are the means around their 10% and 90% points. Its count includes its share of the bonds, so a formally empty shell has one too.", "In our tests against measurement (in arXiv:1505.05245 and arXiv:2007.11150), r²SCAN put the d states of Zn and Cd 1.6 to 3.2 eV too high.", "Energies are from the valence-band top, and states are counted down to −17 eV. A shell may have gaps between its marks, so its centre is a mean and needn't be a level. Weight in a distant band can pull a mark far out, and the centre too.", "The shares of the highest filled and the lowest empty state are means over any states that are degenerate with them. Those within 0.3 eV can differ, since a flatter band nearby can outweigh that state.", "The empty d shell of Cs isn't projected on, so the other atoms' shares take in part of that weight.", "These states are calculated without spin–orbit coupling, which would split Cs 5p.", "The remaining notes are on the crystal's structure and ground state.", "The gap of a halide in r²SCAN+rVV10 is typically 25 to 35% too narrow, by our tests."], "caution": "Some of these results are doubtful; see the notes after them.", "structure": {"cell": {"a": 14.871, "c": 10.952}, "sites": [["Cs", "3a", 0, 0, 0], ["K", "9d", 0.5525, 0, 0], ["Zn", "3b", 0, 0, 0.5], ["Zn", "9e", 0.4417, 0, 0.5], ["Cl", "9e", 0.5884, 0, 0.5], ["Cl", "9e", 0.8541, 0, 0.5], ["Cl", "18f", 0.0366, 0.2217, 0.1612]], "relaxed_in": "r²SCAN+rVV10", "starting_structure": "a calculated one from the Alexandria database"}, "values": {"filled_shells": {"Cs 5p": {"electrons_per_atom": 6.0, "centre_eV": -5.72, "lower_mark_eV": -5.7, "upper_mark_eV": -5.6}, "K 3p": {"electrons_per_atom": 6.0, "centre_eV": -10.7, "lower_mark_eV": -10.8, "upper_mark_eV": -10.7}, "Zn 3d": {"electrons_per_atom": 10.0, "centre_eV": -4.71, "lower_mark_eV": -4.9, "upper_mark_eV": -3.6}, "Cl 3p": {"electrons_per_atom": 5.7, "centre_eV": -0.81, "lower_mark_eV": -2.7, "upper_mark_eV": -0.1}}, "shares_within_0.3_eV_of_the_valence_band_top_percent": {"Cl 3p": 94, "Zn 3d": 4, "the rest": 1}, "shares_within_0.3_eV_of_the_conduction_band_bottom_percent": {"Cl 3p": 10, "Zn 3d": 1, "the rest": 89}, "shares_of_the_highest_filled_state_percent": {"Cl 3p": 94, "Zn 3d": 5, "the rest": 1}, "shares_of_the_lowest_empty_state_percent": {"Cl 3p": 8, "Zn 3d": 1, "the rest": 91}}, "ground_state": {"method": "r²SCAN+rVV10", "program": "our DFT code", "energy_above_hull_meV_per_atom": 125, "magnetic_order": "none"}, "notes_on_the_results": {"notes": ["The highest energy at which Cs 5p holds most of the states is −5.69 eV, and the next band begins 0.75 eV above that. The highest energy at which K 3p holds most of the states is −10.64 eV, and the next band begins 4.90 eV above that.", "The rest of the states lies in shells that aren't named, such as most elements' outer s, or in no orbital, as between the atoms. At the conduction-band bottom it is so large that the named shells are a poor description. Most metals' empty p shells aren't projected on, so their neighbours' counts and shares take in part of that weight."]}, "run_times": {"this_property": ["Our DFT code, r²SCAN+rVV10 single point with density of states (20 atoms, 3×3×3 k-mesh, 7×7×7 k-mesh for the density of states): 1.7 min on 16 vCPUs (Intel Xeon)."]}}